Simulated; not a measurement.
{"material": "amorphous Ga₃₇In₃₃Sn₃₀ oxide", "family": "amorphous oxide semiconductors", "design": {"base": "Ga", "second": "Sn", "second_percent": 30, "third": "In", "third_percent": 33, "fourth": null, "fourth_percent": 0}, "nominal_atomic_percent": {"Ga": 13.96, "In": 12.45, "O": 62.26, "Sn": 11.32}, "method": "One cell of this glass, which learned potentials quenched from the melt and DFT then relaxed. One cell's values scatter about the glass's. Springs kept the hot anions from pairing. So fast a quench leaves more disorder than a real glass has, and the composition may really crystallise or unmix. VASP then calculated the cells in r²SCAN+rVV10 at one k-point, without spin. A cell counts as relaxed if no force is over 0.15 eV/Å. A learned potential proposes how the ions follow a strain or a field, and directions in which it slides are pinned. That can leave one cell's modulus a fifth too high. The moduli are Voigt's averages, an upper bound. Neighbours are counted within 1.32 times the cation's usual distance to its three nearest anions, and their means are over the cations. The mean bond length averages each kind of bond's median. The formation energy is from the elements' crystals and molecules, whose runs had their own cutoff and k-meshes, with no correction. The electrons' responses are plain r²SCAN's. The spectrum is of independent electrons on a finer mesh, with the empty bands raised by HSE06's shift. Tauc's line is fitted where α is 30,000 to 200,000 per cm, and no gap is given where it ends well below the cells' lowest transitions. The index is at 633 nm, from ε∞ in a finite field, with that spectrum's dispersion.", "check_against_measurements": {"summary": "Against measurements on dense films and bulk glasses of oxides and oxynitrides, this method's mean error, and its root-mean-square error in a change, were: density 1% low and 5% (45 cases); Young's modulus 18% low and 21% (29 cases); index 1% high and 3% (34 cases); dielectric constant κ 3% low and 37% (76 cases); Tauc gap 13% low and 23% (31 cases, and 1 with no value). Over amorphous materials of all sorts, they were 1% high and 2% for 50 bond lengths, and 1% high and 13% for 53 coordination numbers. No formation energy or thermal conductivity was compared.", "properties": {"density": {"bar": "met", "least_change_taken_as_resolved": "12%"}, "Young's modulus": {"bar": "missed, with an error in a change of 21% (23% among films), against a bar of 11% and 64% for predicting no change", "least_change_taken_as_resolved": "26%"}, "refractive index": {"bar": "missed, with an error in a change of 4.1% among films, against a bar of 3.5% and 19% for predicting no change", "least_change_taken_as_resolved": "7%"}, "dielectric constant κ": {"bar": "missed, with an error in a change of 37% (45% among films), against a bar of 15% and 90% for predicting no change", "least_change_taken_as_resolved": "57%"}, "mean bond length": {"bar": "missed, with an error in a change of 2.7% among films, against a bar of 2% and 22% for predicting no change", "least_change_taken_as_resolved": "4%"}, "mean coordination number": {"bar": "missed, with an error in a change of 13% (15% among films), against a bar of 10% and 69% for predicting no change", "least_change_taken_as_resolved": "17%"}}}, "atoms_in_the_cell": {"Ga": 14, "In": 12, "O": 61, "Sn": 11}, "density_g_per_cm3": 6.275, "youngs_modulus_gpa": 122.461, "mean_coordination": 5.324, "mean_bond_length_angstrom": 2.044, "formation_energy_ev_per_atom": -1.844, "bulk_modulus_gpa": 125.977, "shear_modulus_gpa": 45.763, "failures": [], "structure_from_the_learned_potential": {"cubic_cell_side_angstrom": 10.716, "positions_angstrom": {"Ga": [[4.046, 2.89, 9.087], [9.627, 4.611, 9.642], [6.521, 0.533, 3.342], [4.849, 8.193, 3.569], [3.062, 0.341, 3.807], [10.278, 8.562, 2.262], [4.72, 2.711, 4.908], [6.702, 1.032, 6.375], [5.65, 5.432, 3.085], [0.965, 2.007, 9.572], [8.515, 2.497, 3.698], [3.291, 1.492, 0.926], [10.557, 0.212, 4.547], [8.768, 7.622, 7.444]], "In": [[3.516, 0.256, 7.2], [9.319, 2.797, 7.114], [7.04, 8.656, 0.859], [6.629, 5.507, 9.356], [6.688, 2.712, 0.555], [9.87, 0.583, 1.099], [0.774, 2.922, 2.417], [10.17, 5.161, 4.61], [4.018, 5.264, 6.863], [2.483, 5.305, 3.729], [1.909, 8.288, 5.516], [0.565, 9.517, 8.439]], "O": [[10.017, 1.392, 3.171], [8.667, 3.553, 5.253], [7.341, 1.903, 2.407], [9.129, 7.016, 2.756], [5.529, 3.672, 9.796], [8.949, 9.384, 1.173], [5.124, 1.232, 0.757], [9.237, 9.155, 8.428], [6.831, 9.821, 9.708], [0.38, 4.41, 6.603], [1.607, 8.378, 9.831], [4.1, 6.42, 3.122], [0.253, 2.261, 0.601], [6.546, 4.662, 1.729], [2.103, 9.535, 7.138], [1.03, 3.671, 4.314], [5.685, 6.182, 6.102], [4.427, 8.875, 8.497], [1.534, 10.171, 4.512], [2.555, 6.787, 7.152], [7.763, 4.325, 7.733], [9.346, 4.135, 2.817], [1.769, 5.665, 9.363], [10.654, 1.548, 5.898], [6.452, 7.063, 3.484], [4.602, 1.118, 8.731], [6.033, 4.087, 4.288], [1.133, 6.54, 4.657], [6.603, 9.423, 3.143], [2.675, 2.628, 10.329], [5.519, 10.371, 6.586], [8.073, 1.195, 7.592], [8.216, 1.34, 10.674], [9.644, 6.124, 8.553], [9.711, 9.268, 4.022], [10.522, 0.395, 9.559], [8.543, 6.26, 5.424], [4.86, 1.157, 3.825], [10.421, 3.209, 8.829], [7.059, 7.27, 8.131], [3.463, 4.112, 5.133], [5.815, 2.667, 6.393], [7.487, 6.756, 0.253], [2.015, 4.564, 1.855], [3.502, 9.373, 2.904], [0.74, 9.974, 1.728], [7.66, 0.995, 4.777], [4.662, 6.026, 8.74], [8.087, 4.245, 10.515], [2.957, 10.554, 0.049], [3.128, 3.61, 7.644], [10.271, 5.423, 0.484], [5.014, 8.889, 0.698], [3.108, 1.501, 5.486], [2.496, 1.603, 2.55], [1.085, 7.478, 1.922], [7.617, 8.672, 6.062], [3.218, 7.055, 0.503], [1.74, 1.491, 7.917], [10.692, 7.767, 6.86], [4.252, 8.35, 5.365]], "Sn": [[3.254, 7.336, 9.181], [8.458, 0.095, 9.178], [7.094, 4.738, 5.922], [1.461, 5.987, 0.611], [5.742, 8.293, 6.888], [4.938, 10.36, 10.077], [8.429, 5.467, 1.497], [0.713, 6.065, 7.67], [8.057, 8.036, 4.233], [2.424, 8.935, 1.162], [1.682, 2.765, 6.247]]}}, "structure_relaxed_by_dft": {"cubic_cell_side_angstrom": 10.705, "positions_angstrom": {"Ga": [[4.039, 2.891, 9.059], [9.615, 4.609, 9.627], [6.516, 0.53, 3.329], [4.854, 8.195, 3.555], [3.052, 0.348, 3.804], [10.274, 8.552, 2.262], [4.719, 2.709, 4.9], [6.691, 1.03, 6.373], [5.643, 5.42, 3.087], [0.965, 2.001, 9.574], [8.503, 2.5, 3.697], [3.284, 1.5, 0.926], [10.531, 0.206, 4.557], [8.758, 7.612, 7.431]], "In": [[3.514, 0.249, 7.185], [9.303, 2.793, 7.12], [7.022, 8.643, 0.868], [6.617, 5.508, 9.349], [6.679, 2.71, 0.547], [9.854, 0.584, 1.105], [0.761, 2.926, 2.428], [10.164, 5.156, 4.618], [4.013, 5.257, 6.834], [2.482, 5.307, 3.716], [1.914, 8.277, 5.499], [0.573, 9.527, 8.423]], "O": [[10.008, 1.392, 3.179], [8.667, 3.553, 5.259], [7.341, 1.9, 2.392], [9.125, 7.002, 2.757], [5.516, 3.677, 9.784], [8.932, 9.374, 1.178], [5.122, 1.226, 0.761], [9.233, 9.152, 8.404], [6.818, 9.803, 9.701], [0.379, 4.409, 6.6], [1.6, 8.364, 9.807], [4.096, 6.429, 3.107], [0.235, 2.276, 0.608], [6.545, 4.643, 1.729], [2.118, 9.501, 7.134], [1.046, 3.664, 4.329], [5.686, 6.182, 6.087], [4.43, 8.86, 8.502], [1.528, 10.161, 4.522], [2.556, 6.775, 7.13], [7.752, 4.321, 7.741], [9.348, 4.135, 2.821], [1.758, 5.653, 9.348], [10.631, 1.537, 5.914], [6.462, 7.042, 3.481], [4.601, 1.116, 8.715], [6.067, 4.069, 4.282], [1.123, 6.538, 4.633], [6.583, 9.403, 3.14], [2.667, 2.638, 10.313], [5.514, 10.35, 6.581], [8.064, 1.191, 7.594], [8.198, 1.335, 10.66], [9.626, 6.125, 8.533], [9.697, 9.252, 4.025], [10.51, 0.393, 9.564], [8.535, 6.257, 5.436], [4.855, 1.155, 3.816], [10.424, 3.209, 8.816], [7.045, 7.265, 8.128], [3.501, 4.135, 5.091], [5.803, 2.673, 6.404], [7.471, 6.748, 0.259], [2.021, 4.549, 1.847], [3.488, 9.369, 2.904], [0.747, 9.968, 1.724], [7.656, 0.993, 4.773], [4.653, 6.009, 8.715], [8.08, 4.234, 10.51], [2.944, 10.548, 0.039], [3.103, 3.606, 7.614], [10.258, 5.439, 0.481], [4.989, 8.888, 0.717], [3.102, 1.513, 5.48], [2.485, 1.617, 2.552], [1.091, 7.465, 1.919], [7.605, 8.667, 6.052], [3.22, 7.042, 0.492], [1.737, 1.461, 7.914], [10.681, 7.757, 6.828], [4.248, 8.339, 5.357]], "Sn": [[3.251, 7.324, 9.162], [8.449, 0.084, 9.175], [7.093, 4.737, 5.926], [1.465, 5.974, 0.61], [5.733, 8.275, 6.88], [4.927, 10.349, 10.067], [8.424, 5.46, 1.498], [0.712, 6.066, 7.657], [8.056, 8.018, 4.233], [2.431, 8.925, 1.159], [1.66, 2.746, 6.254]]}}, "run_times": ["melt and quench on the learned potential PET-MAD-S 1.6 (with VASP's single points, to correct its pressure), 6 runs (98 to 101 atoms): 2,655 to 4,404 s each on 16 vCPUs (AMD EPYC).", "r²SCAN+rVV10 relaxation in VASP, 6 runs (98 to 101 atoms): 391 to 4,070 s each on 16 vCPUs (AMD EPYC, Intel Xeon).", "r²SCAN response to a field in VASP, 4 runs (98 to 101 atoms): 1,389 to 2,410 s each on 16 vCPUs (AMD EPYC, Intel Xeon).", "r²SCAN+rVV10 force constants in VASP, 4 runs (98 to 101 atoms): 1,283 to 2,653 s each on 16 vCPUs (AMD EPYC, Intel Xeon).", "r²SCAN+rVV10 elastic constants in VASP, 6 runs (98 to 101 atoms): 2,714 to 6,272 s each on 16 vCPUs (AMD EPYC).", "HSE06 levels in VASP, 4 runs (98 to 101 atoms): 250 to 465 s each on 16 vCPUs (AMD EPYC, Intel Xeon).", "r²SCAN optical spectrum in VASP, 4 runs (98 to 101 atoms): 1,644 to 2,142 s each on 16 vCPUs (AMD EPYC, Intel Xeon)."]}